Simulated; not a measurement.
{"formula": "MgCdGe2As4", "space_group": "I-4", "property": "point defect", "of": {"defect": "Ge on Mg's site"}, "method": {"name": "r²SCAN+rVV10 supercell at one k-point, searched from several starting structures in PBEsol, corrected for its size, and set against HSE06's band edges", "program": "VASP 6.6.1, with our DFT code for the band edges and the permittivity, and pydefect 0.10.1 for the correction", "known_error": "This sort of defect wasn't checked systematically, but donors' levels deeper than 0.1 eV were 0.4 eV from measured ones on average, and anion vacancies' 0.6 eV; formation energies were 0.5 eV off for Schottky and Frenkel pairs, nearly all in halides, and a like calculation of neutral oxygen vacancies was 0.8 eV off."}, "notes": ["Charges from +2 to −2 were calculated, in a supercell of 48 atoms whose images lie 10.9 Å apart. There, at one mean-value k-point, away from Γ, VASP relaxed 18 defect structures with PBEsol, and then, with r²SCAN+rVV10, the best at each charge that the defect held. A relaxation stops, often at its first step in the second functional, once it is predicted to gain under 4 meV more in the first or 8 meV in the second, and that gain is counted. One that runs out of steps may have up to 50 meV left. The size correction (after Kumagai and Oba) uses a static permittivity of 13.7 to 13.9 by axis."], "caution": "Some of these results are doubtful; see the notes after them.", "structure": {"cell": {"a": 5.949, "c": 11.142}, "sites": [["Mg", "2a", 0, 0, 0], ["Cd", "2c", 0, 0.5, 0.25], ["Ge", "2b", 0, 0, 0.5], ["Ge", "2d", 0, 0.5, 0.75], ["As", "8g", 0.2232, 0.2532, 0.6232]], "relaxed_in": "r²SCAN+rVV10", "starting_structure": "a calculated one from the Open Quantum Materials Database"}, "values": {"host_band_gap_eV": 1.11, "stable_charges": [2, 1, 0], "transition_levels": [{"charges": "+2/+1", "above_valence_band_eV": 0.64, "below_conduction_band_eV": 0.47}, {"charges": "+1/0", "above_valence_band_eV": 0.8, "below_conduction_band_eV": 0.31}], "formation_energy_with_fermi_level_at_valence_band_top_eV": {"+2": -0.1, "+1": 0.54, "0": 1.34, "-1": 3.09, "-2": 4.48}, "formation_energy_with_fermi_level_in_mid_gap_eV": 1.01, "growth_for_these_energies": {"favours_the_defect": "most", "chemical_potentials_from_elements_at_0_K_eV": {"Ge": -0.05, "Mg": -1.26}, "in_equilibrium_with": ["the phases into which the crystal would decompose, in its place", "solid GeAs₂ from the Materials Project", "solid GeAs from the Materials Project", "solid Mg₃As₂ from the Materials Project"]}, "unpaired_electrons": {"+2": 0, "+1": 1, "0": 0}, "capture_of_a_carrier": {"charge_before": 1, "captures": "hole", "zero_phonon_line_eV": 0.64, "relaxation_energy_eV": 0.23, "mean_phonon_energy_meV": 21, "huang_rhys_factor": 11.3, "classical_barrier_to_nonradiative_capture_eV": 0.18, "emission_peak_if_radiative_eV": 0.41, "emission_width_at_300_K_eV": 0.26}}, "ground_state": {"method": "r²SCAN+rVV10", "program": "our DFT code", "energy_above_hull_meV_per_atom": 6, "magnetic_order": "none"}, "notes_on_the_results": {"notes": ["Aligned by the mean electrostatic potential, HSE06's valence-band top lies 0.16 eV below r²SCAN+rVV10's, and its conduction-band bottom 0.18 eV above r²SCAN+rVV10's, whose gap is 0.78 eV with the supercell's settings. Unless it is said below, a deep level stays put while those edges move, so its depth changes by that edge's shift.", "At a charge of +2, it has 4 As at 2.52 Å, where Mg had 4 As at 2.60 Å. At a charge of +1, with one unpaired electron and 50% of the atoms' spin on one Ge and two As, it has 4 As at 2.55 Å, where Mg had 4 As at 2.60 Å. At a charge of 0, it has 4 As at 2.53 to 2.60 Å, where Mg had 4 As at 2.60 Å, and lies 0.3 Å off the site.", "These energies put the crystal 6 meV per atom above its competing phases of other formulas, which is within the functional's error, so it is taken as level with them, which narrows the chemical potentials' range or fixes them.", "At a charge of +1 the defect can capture a hole from the valence-band top, which frees 0.64 eV. The atoms then move, by 3.7 amu^½ Å in mass-weighted distance, and give 0.23 eV to phonons, so the emission peaks at 0.41 eV. Of that relaxation, 0.03 eV is the correction for the cell's size, mostly for the ions' polarisation beyond it. The motion and its forces are only those within the cell. By the forces that set off that motion, the phonons' mean energy is 21 meV, and so the Huang–Rhys factor is 11. That makes the band 0.16 eV wide at half its height in the cold, and 0.26 eV at 300 K. The two states' parabolas cross 0.18 eV up, which is the classical barrier to capture without light. Any error in HSE06's gap passes into these energies. Stiff modes rule the phonons' mean energy, so the Huang–Rhys factor is a lower bound. In our tests in GaN, this method's emission peaks were 0.15 to 0.9 eV too low.", "With the Fermi level less than 0.05 eV above the valence-band top its energy is below zero, so it would form until it had pushed the Fermi level back.", "At a charge of −1, where it isn't stable, the last carriers may be the band's own, which only so small a cell holds near the defect. The charge +1 is stable by only 0.08 eV, which is within this method's error, so it may not be stable at all. Only the nearest neighbours are listed, so longer bonds may be left out.", "The remaining notes are on the crystal's structure and ground state.", "At its size, the gap in r²SCAN+rVV10 is typically 20 to 40% too narrow, by our tests, and can be under half the real one."]}, "run_times": {"this_property": ["Our DFT code, r²SCAN single point, 2 runs (8 atoms): 10 s (4×4×4 k-mesh) and 13 s (200 k-points) on 4 vCPUs.", "Our DFT code, r²SCAN single point with band energies, 3 runs (8 atoms): from 9 s (128 k-points, bands at 3 k-points) to 23 s (128 k-points, bands at 97 k-points) on 4 vCPUs, summing to 45 s.", "Our DFT code, HSE06 single point with band energies (8 atoms, 75 k-points, bands at 2 k-points): 60 s on 16 vCPUs (AMD EPYC).", "Our DFT code, r²SCAN DFPT Γ-point phonons, permittivity and Born charges with their ground state (8 atoms, 200 k-points, further k-points of its own for the field's response): 2.7 min on 16 vCPUs (AMD EPYC).", "pydefect, finite-size charge corrections, 20 runs: 2 to 3 s each on 4 vCPUs, summing to 52 s.", "Its runs, timed or not, include those on the perfect crystal, and any on an element, but not those behind its hull of competing phases."]}}